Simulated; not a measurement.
{"formula": "MnNiRuSn", "space_group": "F-43m", "property": "Mössbauer parameters", "of": {"nucleus": "119Sn"}, "method": {"name": "r²SCAN", "program": "dft", "known_error": "In our tests its isomer shifts missed 27 measured ones by 0.12 mm/s on average, and its splittings were typically a quarter off, and too large for tin(II)."}, "notes": ["The parameters are for atoms at rest. Velocities are for the γ ray of 23.87 keV.", "The hyperfine field rests on the calculated magnetic order, leaves out its orbital and dipolar parts, and isn't given as a value. At Sb in Pd₂MnSb it was 15% too large (Phys. Rev. C 13, OSTI 7362589).", "The isomer shift is against CaSnO₃ or SnO₂, from the density at the nucleus by a straight line that is fitted to the measured shifts of 27 sites. How well it ranks similar crystals hasn't been tested.", "The values leave out spin–orbit coupling.", "The remaining notes are on the crystal's structure and ground state.", "r²SCAN can give a metal moments that are too large, or that the real one lacks, and can choose the wrong order."], "structure": {"cell": {"a": 6.149}, "sites": [["Mn", "4a", 0, 0, 0], ["Ni", "4c", 0.25, 0.25, 0.25], ["Ru", "4d", 0.75, 0.75, 0.75], ["Sn", "4b", 0.5, 0.5, 0.5]], "relaxed_in": "r²SCAN", "starting_structure": "a calculated one from the Open Quantum Materials Database"}, "values": {"sites": {"Sn": {"isomer_shift_mm_per_s": 1.25, "quadrupole_splitting_mm_per_s": 0, "contact_hyperfine_field_T": null}}}, "ground_state": {"method": "r²SCAN", "program": "dft", "energy_above_hull_meV_per_atom": 23, "magnetic_order": "ferromagnetic"}, "notes_on_the_results": {"notes": ["At Sn the calculation gives a contact hyperfine field of +32.4 T, counted as positive along the crystal's net spin moment.", "By Löwdin's projections, Sn's valence shell holds 1.35 s and 3.12 p electrons. These counts move charge from anions to cations, so they compare only between sites with like neighbours, and to about 0.03 electron. In a few test crystals an s electron was worth about +3.6 mm/s of shift, and a p electron −0.4."]}, "run_times": {"this_property": ["r²SCAN single point with electric field gradients (4 atoms, 26×26×26 k-mesh, spin-polarised): 79 s on 16 vCPUs (AMD EPYC).", "r²SCAN single point with electric field gradients (4 atoms, 19×19×19 k-mesh, spin-polarised): 1.8 min on 4 vCPUs (AMD EPYC).", "r²SCAN single point (4 atoms, 15×15×15 k-mesh, spin-polarised): 57 s on 4 vCPUs (AMD EPYC).", "Together these used 32 vCPU-minutes."]}}